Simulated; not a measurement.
{"formula": "C8H4K2O4", "space_group": "P2_1/c", "property": "Seebeck coefficient against doping and temperature", "of": {"carriers": "electrons"}, "method": {"name": "Boltzmann equation at a constant relaxation time, on r²SCAN's bands with spin–orbit coupling and without rVV10", "program": "The DFT code and BoltzTraP2 26.3.1", "known_error": "In our only tests with gaps over 1 eV in r²SCAN, on three oxides and TiCoSb, whose gaps reach 2.2 eV, it fell short of all 14 measured coefficients, typically by a third. Our checks add no k-points between the lines that a note describes, so a value can occasionally be off by several times what they show, above all where many bands cross near an edge, as in a supercell."}, "notes": ["Each mass is that of one parabolic band with as many electrons and the same conductivity or Seebeck coefficient.", "The values without an axis are for grains of all orientations side by side. In so low a symmetry the axes are the conductivity's principal ones, which are found anew at each doping and temperature.", "While one sign of carrier conducts, the coefficient depends on how the relaxation time changes with energy, and not on its length. The second set of values has scattering in proportion to the density of states, which in doped crystals missed measurements by more, nearly always falling short, and sometimes had the wrong sign.", "The highest power factor is sought among the dopings of 10¹⁷ to 10²¹ per cm³ that give the coefficient the carriers' own sign, and leave the Fermi level within 0.5 eV of the gap.", "Doping only moves the Fermi level in the static crystal's bands, which is crude at 10²¹ per cm³. Phonon drag and polarons are left out, and whether the crystal can be so doped or so heated isn't calculated.", "The remaining notes are on the crystal's structure and ground state.", "The gap in r²SCAN+rVV10 is typically 20 to 30% too narrow, by our tests."], "caution": "Some of these results are doubtful; see the notes after them.", "structure": {"cell": {"a": 10.574, "b": 3.841, "c": 11.412, "beta": 114.55}, "sites": [["K", "4e", 0.1095, 0.1858, 0.1617], ["H", "4e", 0.3525, 0.7774, 0.7928], ["H", "4e", 0.4063, 0.1031, 0.6627], ["C", "4e", 0.2173, 0.714, 0.9469], ["C", "4e", 0.3635, 0.5998, 0.9748], ["C", "4e", 0.4174, 0.6543, 0.8835], ["C", "4e", 0.4476, 0.0567, 0.5916], ["O", "4e", 0.1455, 0.6646, 0.3362], ["O", "4e", 0.1745, 0.6813, 0.0344]], "relaxed_in": "r²SCAN+rVV10", "starting_structure": "a measured one from the Crystallography Open Database"}, "values": {"net_doping_per_cm3": [1e+18, 1e+19, 1e+20, 1e+21], "seebeck_coefficient_microvolt_per_K": {"300 K": [-679, -481, -284, -101], "600 K": [-740, -542, -343, -144], "900 K": [-761, -562, -363, -159]}, "seebeck_coefficient_with_scattering_by_density_of_states_microvolt_per_K": {"300 K": [-642, -443, -246, -49], "600 K": [-705, -506, -307, -104], "900 K": [-733, -534, -335, -130]}, "seebeck_coefficient_by_axis_microvolt_per_K": {"best conducting": {"300 K": [-679, -481, -284, -96], "600 K": [-737, -539, -340, -139], "900 K": [-758, -559, -360, -156]}, "second": {"300 K": [-668, -470, -272, null], "600 K": [-731, -532, -334, -136], "900 K": [-756, -557, -358, -156]}, "third": {"300 K": [-749, -552, -364, -211], "600 K": [-798, -600, -401, -192], "900 K": [-793, -594, -395, -185]}}, "conductivity_over_relaxation_time_1e18_per_ohm_m_s": {"300 K": [0.004, 0.04, 0.38, 2.8], "600 K": [0.002, 0.02, 0.19, 1.6], "900 K": [0.0012, 0.012, 0.12, 1.0]}, "conductivity_over_relaxation_time_by_axis_1e18_per_ohm_m_s": {"best conducting": {"300 K": [0.0078, 0.078, 0.76, 5.6], "600 K": [0.0038, 0.038, 0.37, 3.0], "900 K": [0.0024, 0.023, 0.23, 1.9]}, "second": {"300 K": [0.0036, 0.036, 0.35, null], "600 K": [0.0016, 0.016, 0.16, 1.2], "900 K": [0.00098, 0.0098, 0.096, 0.81]}, "third": {"300 K": [0.00053, 0.0053, 0.051, 0.55], "600 K": [0.00048, 0.0048, 0.048, 0.45], "900 K": [0.00037, 0.0037, 0.036, 0.33]}}, "fermi_level_above_the_conduction_band_bottom_eV": {"300 K": [-0.15, -0.09, -0.03, 0.05], "600 K": [-0.37, -0.25, -0.13, 0.0], "900 K": [-0.6, -0.42, -0.24, -0.05]}, "conductivity_mass_in_electron_masses": {"300 K": [7.1, 7.1, 7.3, 10], "600 K": [14, 14, 15, 18], "900 K": [23, 23, 23, 27]}, "seebeck_mass_in_electron_masses": {"300 K": [4.2, 4.2, 4.1, 3.6], "600 K": [3.4, 3.4, 3.3, 2.9], "900 K": [2.6, 2.6, 2.6, 2.2]}, "highest_power_factor_over_relaxation_time_1e10_W_per_m_K2_s": {"300 K": 4.0, "600 K": 3.7, "900 K": 2.8}, "doping_at_that_power_factor_per_cm3": {"300 K": 3e+20, "600 K": 5e+20, "900 K": 6e+20}, "seebeck_coefficient_at_that_power_factor_microvolt_per_K": {"300 K": -185, "600 K": -201, "900 K": -205}, "gap_of_these_bands_eV": 3.66}, "ground_state": {"method": "r²SCAN+rVV10", "program": "dft", "energy_above_hull_meV_per_atom": 122, "magnetic_order": "none"}, "notes_on_the_results": {"notes": ["The electrons are so heavy that they may hop rather than move in bands, which the calculation assumes.", "The bands have a gap of 3.66 eV, against a gap of 3.66 eV without spin–orbit coupling.", "Within 0.3 eV of their bottom, the conduction bands have minima at Γ (one valley), at the zone-boundary point k = (0.5, 0, −0.5) (one valley, 0.07 eV higher) and at the zone-boundary point k = (0.5, 0.5, 0) (one valley, shared by 2 bands, 0.10 eV higher). Here k is in the reciprocal axes of the conventional cell. Valleys with a barrier of under 15 meV between them count as one. Where two bands cross, the interpolation can make the crossing look like a valley.", "The sums count the calculated bands' states within 1.2 eV of the band edges, with BoltzTraP2's limit on the Fermi function's argument (fd._FD_XMAX) set to 60. For the second set, our script finds the mean squared velocity at each energy in bins of 0.005 meV, on up to eight randomly shifted k-meshes.", "BoltzTraP2 interpolated the bands from 486 k-points that symmetry leaves distinct, and misses further points near the edges by about 1 meV. The crystal's lattice planes lie up to 10.4 Å apart, so each k-point near a band edge was put on a line of 16 across the zone, at right angles to those planes. As a check, the sums were repeated with lines of half as many, and with a Fourier series that is smoother from one line to the next, each time with other random shifts. That changes the given tables of Seebeck coefficients and conductivities by 5% or less, with a coefficient's size taken as at least 86 μV/K and at most 500. Any that it changes by over 5%, or doesn't give, is null, as is an axis's coefficient wherever its conductivity is. So is any mass or power factor that rests on one, or itself changes by over 10%, or whose best doping isn't settled."]}, "run_times": {"this_property": ["r²SCAN single point (36 atoms, 24 k-points): 13 s on 4 vCPUs (AMD EPYC).", "r²SCAN single point (36 atoms, 100 k-points): 12 s on 16 vCPUs (AMD EPYC).", "r²SCAN single point with band energies, 2 runs (36 atoms, 24 k-points): 9 s (bands at 24 k-points) and 13 s (bands at 71 k-points) on 16 vCPUs (AMD EPYC).", "r²SCAN+SOC single point with band energies, 2 runs (36 atoms, 24 k-points): 27 s (bands at 33 k-points) and 34 s (bands at 36 k-points) on 16 vCPUs (Intel Xeon).", "r²SCAN+SOC single point with band energies, 2 runs (36 atoms, 24 k-points): 6.0 min (bands at 230 k-points) and 7.7 min (bands at 229 k-points) on 16 vCPUs (Intel Xeon).", "BoltzTraP2, band interpolation and Boltzmann transport, 3 runs (36 atoms, 20 bands): from 19 s (246 irreducible k-points) to 26 s (486 irreducible k-points) on 4 vCPUs (AMD EPYC), summing to 67 s.", "BoltzTraP2, band interpolation and search for valleys (36 atoms, 20 bands, 33 irreducible k-points): 3 s on 4 vCPUs (Intel Xeon).", "Together these used 4.2 vCPU-hours."]}}